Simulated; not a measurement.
{"formula": "Cs2Sn2O3", "space_group": "Pnma", "property": "spin–orbit splittings at the band edges", "method": {"name": "r²SCAN with spin–orbit coupling", "program": "dft", "known_error": "In our tests on 11 semiconductors with no atom heavier than tellurium, r²SCAN's split-off energies were typically 5% under the measured ones (in Carrier and Wei, arXiv:cond-mat/0403409), while its gaps are usually too narrow, and its spin splittings have had only one test against measurement (Sakano et al., arXiv:1205.3005)."}, "notes": ["The bands, and so the gap, were made self-consistent with spin–orbit coupling, with no atom moved.", "The crystal has an inversion, which with time reversal keeps every level twofold, so no band's spins are split.", "Coordinates of k are in the reciprocal axes of the conventional cell.", "The remaining notes are on the crystal's structure and ground state.", "The gap in r²SCAN+rVV10 is typically 20 to 30% too narrow, by our tests."], "values": {"r²SCAN_gap_without_the_coupling_eV": 2.9, "r²SCAN_gap_with_the_coupling_eV": 2.9, "valence_top_at": "near k = (0, 0, 0.17)", "conduction_bottom_at": "near k = (0, 0.31, 0.33)", "valence_spin_splitting_meV": 0, "valence_spin_splitting_coefficient_α_eV_Å": 0, "conduction_spin_splitting_meV": 0, "conduction_spin_splitting_coefficient_α_eV_Å": 0}, "structure": {"cell": {"a": 13.623, "b": 6.087, "c": 8.839}, "sites": [["Cs", "4c", 0.0934, 0.25, 0.1662], ["Cs", "4c", 0.3701, 0.25, 0.9693], ["Sn", "4c", 0.1318, 0.25, 0.7221], ["Sn", "4c", 0.303, 0.25, 0.4226], ["O", "4c", 0.1587, 0.25, 0.4944], ["O", "8d", 0.2264, 0.5026, 0.7691]], "relaxed_in": "r²SCAN+rVV10", "starting_structure": "a measured one from the Crystallography Open Database"}, "ground_state": {"method": "r²SCAN+rVV10", "program": "dft", "energy_above_hull_meV_per_atom": 0, "magnetic_order": "none"}, "notes_on_the_results": {"notes": ["Without the coupling, neither edge is a threefold level that lies clear of the other bands, so no split-off energy is given."]}, "run_times": {"this_property": ["r²SCAN single point (28 atoms, 12 k-points): 20 s on 4 vCPUs (AMD EPYC).", "r²SCAN single point (28 atoms, 48 k-points): 21 s on 16 vCPUs (AMD EPYC).", "r²SCAN single point with band energies, 3 runs (28 atoms, 12 k-points): from 18 s (bands at 18 k-points) to 38 s (bands at 81 k-points) on 16 vCPUs (AMD EPYC), summing to 85 s.", "r²SCAN+SOC single point with band energies (28 atoms, 12 k-points, with a search for the band edges over many further k-points): 40 s on 16 vCPUs (AMD EPYC).", "Together these used 40 vCPU-minutes."]}}